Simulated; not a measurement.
{"formula": "C18H12ClCu2N4O2", "space_group": "Ama2", "property": "orbital make-up of the electronic states", "method": {"name": "r²SCAN+rVV10, with Löwdin's projections of the states", "program": "our DFT code", "known_error": "In our tests on 61 crystals, our DFT code and VASP agreed within 0.05 eV on a centre and 1 point on a share nine times in ten, but another choice of orbitals often changes a share by 10 to 60% of itself, and typically moves a centre by 0.1 eV, or by 0.3 for an early metal's d and 0.7 for a metal's p."}, "notes": ["Our DFT code projects the states on free atoms' orbitals, made orthogonal by Löwdin's method, and our own script averages over energy, so counts and shares are approximate.", "A shell's centre is the mean energy of the middle 80% of its filled states, over all its element's atoms, and its marks are the means around their 10% and 90% points. Its count includes its share of the bonds, so a formally empty shell has one too.", "Energies are from the valence-band top, and states are counted down to −12 eV. A shell may have gaps between its marks, so its centre is a mean and needn't be a level. Weight in a distant band can pull a mark far out, and the centre too.", "The shares of the highest filled and the lowest empty state are means over any states that are degenerate with them. Those within 0.3 eV can differ, since a flatter band nearby can outweigh that state.", "The rest of the states lies in shells that aren't named, such as most elements' outer s, or in no orbital, as between the atoms. Most metals' empty p shells aren't projected on, so their neighbours' counts and shares take in part of that weight.", "The remaining notes are on the crystal's structure and ground state.", "r²SCAN binds monovalent Cu in oxides too weakly against divalent Cu and the metal, by about 0.1 eV for each Cu atom in our test against measurement. So it makes Cu₂O unstable against CuO and Cu, though the real one is stable. r²SCAN binds monovalent Cu in halides too weakly against divalent Cu and the metal, by 0.3 to 0.5 eV for each Cu atom in our tests against measurement. So it makes the real CuCl, CuBr and CuI unstable, and halides with less Cu too stable.", "Without a U, the gap in r²SCAN+rVV10 of a compound with moments on an open d shell can be several times too narrow.", "r²SCAN+rVV10 can choose the wrong magnetic order, or give one to a crystal that really has none."], "caution": "Some of these results are doubtful; see the notes after them.", "structure": {"cell": {"a": 13.205, "b": 10.076, "c": 11.764}, "sites": [["Cu", "4a", 0, 0, -0.002], ["Cu", "4b", 0.25, 0.0781, 0.3025], ["C", "8c", 0.011, 0.3082, 0.9889], ["C", "8c", 0.0315, 0.225, 0.5934], ["C", "8c", 0.0523, 0.1474, 0.4031], ["C", "8c", 0.1354, 0.2161, 0.6083], ["C", "8c", 0.145, 0.4428, 0.2942], ["C", "8c", 0.1941, 0.0363, 0.0848], ["C", "8c", 0.1945, 0.1767, 0.5164], ["C", "8c", 0.1964, 0.4776, 0.3938], ["C", "8c", 0.1972, 0.4104, 0.1965], ["O", "8c", 0.1501, 0.062, 0.1791], ["N", "8c", 0.1423, 0.0078, 0.9914], ["N", "8c", 0.1524, 0.141, 0.4165], ["H", "8c", 0.0167, 0.2406, 0.1619], ["H", "8c", 0.0233, 0.1168, 0.3209], ["H", "8c", 0.0628, 0.4404, 0.2963], ["H", "8c", 0.0916, 0.3016, 0.9716], ["H", "8c", 0.1573, 0.3861, 0.1191], ["H", "8c", 0.17, 0.2433, 0.6888], ["Cl", "4b", 0.25, 0.3402, 0.8668]], "relaxed_in": "r²SCAN+rVV10", "starting_structure": "a measured one from the Crystallography Open Database"}, "values": {"filled_shells": {"Cu 3d": {"electrons_per_atom": 9.5, "centre_eV": -1.63, "lower_mark_eV": -4.1, "upper_mark_eV": -0.4}, "C 2p": {"electrons_per_atom": 2.6, "centre_eV": -5.56, "lower_mark_eV": -9.7, "upper_mark_eV": -1.9}, "O 2p": {"electrons_per_atom": 4.7, "centre_eV": -4.47, "lower_mark_eV": -7.9, "upper_mark_eV": -1.2}, "N 2p": {"electrons_per_atom": 3.5, "centre_eV": -5.48, "lower_mark_eV": -10.0, "upper_mark_eV": -1.9}, "H 1s": {"electrons_per_atom": 0.7, "centre_eV": -6.43, "lower_mark_eV": -10.1, "upper_mark_eV": -3.9}, "Cl 3p": {"electrons_per_atom": 5.7, "centre_eV": -1.31, "lower_mark_eV": -2.8, "upper_mark_eV": -0.7}}, "shares_within_0.3_eV_of_the_valence_band_top_percent": {"Cu 3d": 47, "C 2p": 16, "O 2p": 10, "N 2p": 8, "Cl 3p": 6, "the rest": 11}, "shares_within_0.3_eV_of_the_conduction_band_bottom_percent": {"Cu 3d": 60, "N 2p": 14, "O 2p": 13, "C 2p": 4, "H 1s": 1, "the rest": 8}, "shares_of_the_highest_filled_state_percent": {"Cu 3d": 32, "C 2p": 23, "Cl 3p": 19, "O 2p": 15, "N 2p": 8, "the rest": 4}, "shares_of_the_lowest_empty_state_percent": {"Cu 3d": 61, "N 2p": 13, "O 2p": 13, "C 2p": 3, "H 1s": 1, "the rest": 9}, "other_spins_edge_below_the_valence_band_top_eV": 0.08, "other_spins_edge_above_the_conduction_band_bottom_eV": 0.4, "top_and_bottom_have_opposite_spins": false}, "ground_state": {"method": "r²SCAN+rVV10", "program": "our DFT code", "energy_above_hull_meV_per_atom": 223, "magnetic_order": "ferromagnetic", "kind_of_order_is_decided_in_this_method": false}, "notes_on_the_results": {"notes": ["What a shell has below the lowest energy that is counted, as in the 2s bands of N, O and F, is left out, so its count can be short. That limit may run through a band here, so the marks and centres of N 2p and H 1s may depend on it.", "The remaining notes are on the crystal's structure and ground state.", "Its volume ends 6% smaller than in the measured structure from which it began. The calculation leaves out thermal and zero-point expansion.", "The magnetic order is undecided, since the lowest states are too close to rank with confidence."]}, "run_times": {"this_property": ["Our DFT code, r²SCAN+rVV10 single point with density of states (78 atoms, 48 k-points, 320-point k-mesh for the density of states, spin-polarised): 14 min on 16 vCPUs (AMD EPYC)."]}}